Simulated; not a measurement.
{"formula": "CaLuNi2Al4", "space_group": "Amm2", "property": "Bader charges", "method": {"name": "r²SCAN, with Bader's analysis of the density", "program": "our DFT code", "known_error": "In our tests on over 100 crystals, our DFT code's and VASP's mean charges of an element differed by 0.01 e in the median, and by about 0.3 e at most, in perchlorates, where our DFT code's match a calculation with all the electrons."}, "notes": ["Sites are numbered by element in the order of the structure's list, and are given only where an element's atoms differ by 0.05 e or more.", "A Bader charge is not an oxidation state: in a salt it's usually smaller, and in an alloy it also counts how the atoms share the space.", "Our own script averages the atoms' charges, and gives any maximum of the density on a bond between two like atoms of a non-metal or metalloid to those atoms.", "Electrons between the atoms, as in an electride, count as an atom's unless the density has a maximum there."], "values": {"mean_charges_e": {"Ca": 1.31, "Lu": 1.53, "Ni": -3.07, "Al": 0.82}, "charges_of_unlike_sites_e": {"Ni1": -2.84, "Ni2": -3.29, "Al1": 0.76, "Al2": 0.89}, "mean_basin_volumes_Å3": {"Ca": 13.2, "Lu": 16.2, "Ni": 27.1, "Al": 14.1}}, "structure": {"cell": {"a": 6.938, "b": 4.018, "c": 10.046}, "sites": [["Ca", "2a", 0, 0, 0], ["Lu", "2b", 0.5, 0, 0.1153], ["Ni", "2a", 0, 0, 0.274], ["Ni", "2b", 0.5, 0, 0.8408], ["Al", "4c", 0.1968, 0, 0.7192], ["Al", "4c", 0.3085, 0, 0.3958]], "relaxed_in": "r²SCAN", "starting_structure": "a calculated one from the Open Quantum Materials Database"}, "ground_state": {"method": "r²SCAN", "program": "our DFT code", "energy_above_hull_meV_per_atom": 21, "magnetic_order": "none"}, "run_times": {"this_property": ["Our DFT code, r²SCAN single point with Bader charges (8 atoms, 600 k-points): 75 s on 4 vCPUs (Intel Xeon)."]}}